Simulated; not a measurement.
{"material": "amorphous SiO₂/largely crystalline HfO₂ with an oxide layer of 50% La and 50% Li", "family": "dipole layers between amorphous silica and largely crystalline hafnia", "design": {"dopant": "La", "codopant": "Li", "share": 50}, "added_cations_1e14_per_cm2": {"La": 3.63, "Li": 3.63}, "method": "Learned potentials made this structure. NEP89 quenched the two films, and PET-MAD relaxed them, and then, with every mass set to 25 u, melted the middle of the stack at 5000 K, held it at 3200 K for 4.5 ps, cooled it to 1400 K in 9 ps and then to 100 K, and relaxed it. r²SCAN at 500 eV (PAW, Γ point, dipole correction) then relaxed it for up to 12 steps, towards 0.12 eV/Å. Atoms tagged 0 stayed where the potentials put them, and those tagged 2 moved as one body. The undoped stacks' and crystalline oxides' values were calculated beforehand in the DFT code, with the same PAW files. A threshold shift is the vacuum step of a blank, which is the same stack with a layer of HfO₂, less this stack's.", "check_against_measurements": "This method missed its check: for six elements, differences between mean shifts were 0.32 V off, where 0.25 was allowed and predicting no change gives 0.44. That supports a large change's direction, and not its size. The other quantities are unchecked. No measured shift was compared for Li.", "limits": "There is no silicon channel, gate metal or fixed charge, and the layer was put at the interface by hand. The potentials have no explicit long-range electrostatics. PET-MAD's energies favour large dipoles more than r²SCAN's do, so it probably exaggerates differences between layers. The slab's free faces can set its gap. The melt's height is fixed by an assumed volume for each oxide, which the added thickness mostly repeats.", "note": "This is one small glass. Its step scatters from glass to glass by 0.6 to 1.2 V, depending on the layer, so only the mean of many is a prediction. A state's shares are as the DFT code divides it among the atoms, and another division would give other shares.", "zero_of_the_shifts": "The blank only adds HfO₂ to HfO₂, which should shift nothing, yet its vacuum step lies 0.26 ± 0.05 V from that of the stack with no layer, for an unknown cause. So the zero of these shifts is unsure by about that much, and those from the blank were mostly more negative than the measured ones.", "threshold_shift_of_all_cells_V": {"mean": -0.989, "standard_error": 0.079, "cells": 128, "mean_from_the_stack_with_no_layer": -0.724}, "r2SCAN": {"vacuum_step_hafnia_less_silica_eV": -0.264, "slab_gap_eV": 3.779, "highest_filled_state_shares": {"Si": 0.0, "O": 0.95, "Hf": 0.04, "La": 0.0, "Li": 0.0}, "lowest_empty_state_shares": {"Si": 0.31, "O": 0.52, "Hf": 0.0, "La": 0.16, "Li": 0.02}, "threshold_shift_V": -1.602, "largest_force_left_eV_per_angstrom": 0.113, "dopants": {"La": {"effective_coordination_number": 5.09, "oxygen_bond_angstrom": 2.415, "share_of_its_oxygens_on_Si": 0.63, "share_of_its_oxygens_on_Hf": 0.47}, "Li": {"effective_coordination_number": 3.45, "oxygen_bond_angstrom": 1.99, "share_of_its_oxygens_on_Si": 0.77, "share_of_its_oxygens_on_Hf": 0.31}}, "Si_O_Si_bridges": 40, "oxygens_on_one_Si": 16, "O_O_bonds": 0}, "structure_from_the_learned_potentials": {"cell_angstrom": [10.5, 10.5, 29.0], "elements": "Si O O O O Si O Si O O O O O O O O Si O O O O Si Si O Si Si Si Si O O O O O O O O O Si O O O Si Si O O O Si O Si Si Si Si O O Si O O O O O O O Si Si O O Si Si O Si O O O O O O O Hf O O O O O O Hf Hf Hf Hf Hf Hf Hf O O Hf Hf Hf Hf Hf Hf Hf Hf Hf Hf O O O O O Hf O O O Hf O O Hf O O O O O O O O O O O O O Hf O O Hf O O O O O Hf O O O O O O La La La Li O Li O La O Li Li O O O O", "tags": "0000011001100101111111111000100010000001101111100111010010010100111111102211121211121211122221211111122122122111212211122212221222112222111221121111111111111111", "positions_angstrom": [[9.438, 1.567, 7.59], [3.667, 6.087, 7.749], [10.252, 8.343, 5.969], [7.912, 2.169, 7.742], [0.241, 3.894, 8.871], [3.924, 9.866, 13.498], [4.044, 6.084, 17.675], [0.986, 3.529, 7.497], [6.335, 0.138, 7.504], [6.801, 1.436, 14.635], [5.741, 2.102, 12.112], [3.45, 8.221, 9.272], [4.907, 9.695, 5.612], [0.734, 1.155, 11.433], [9.073, 8.654, 8.468], [3.426, 1.99, 10.856], [9.99, 4.769, 12.757], [5.045, 4.075, 10.555], [8.989, 6.052, 12.95], [7.094, 5.998, 17.68], [3.64, 8.314, 13.731], [6.544, 1.067, 13.106], [5.218, 5.582, 11.113], [8.231, 7.726, 10.986], [0.026, 5.16, 9.868], [6.342, 1.71, 7.859], [2.511, 9.424, 8.682], [1.383, 8.343, 6.172], [2.293, 2.108, 13.278], [2.467, 2.821, 7.62], [5.47, 8.047, 7.552], [5.261, 2.635, 7.043], [6.621, 5.81, 11.889], [9.355, 0.16, 6.809], [1.267, 4.969, 6.823], [10.402, 2.577, 6.734], [9.43, 6.233, 9.209], [3.481, 10.419, 6.024], [10.253, 1.352, 8.984], [1.852, 10.369, 9.74], [5.304, 6.53, 9.778], [2.72, 5.62, 6.502], [2.184, 1.389, 14.749], [10.209, 9.223, 10.485], [5.791, 1.828, 9.423], [8.664, 6.934, 16.032], [2.363, 1.293, 11.87], [7.583, 8.795, 6.224], [6.082, 9.27, 6.689], [5.017, 2.469, 10.717], [7.714, 5.593, 16.154], [9.317, 7.827, 9.793], [2.229, 6.995, 5.739], [9.425, 1.714, 16.134], [9.071, 9.065, 6.88], [2.196, 9.582, 5.454], [9.647, 3.492, 13.66], [1.453, 8.596, 7.778], [3.56, 4.339, 5.836], [7.941, 0.619, 12.431], [3.37, 10.364, 7.664], [1.257, 6.103, 10.306], [4.518, 7.212, 8.561], [3.714, 2.834, 6.523], [7.316, 8.071, 13.324], [0.92, 5.397, 13.27], [10.361, 0.38, 16.095], [7.736, 6.87, 12.374], [2.127, 2.482, 15.919], [0.319, 0.248, 10.107], [2.912, 10.294, 12.261], [3.457, 1.497, 5.593], [0.304, 9.847, 21.52], [3.808, 2.073, 21.728], [2.086, 5.899, 19.41], [2.048, 0.735, 19.601], [9.185, 0.718, 19.225], [7.307, 0.601, 23.108], [5.51, 3.426, 19.933], [7.303, 9.847, 21.521], [3.885, 0.81, 17.77], [5.574, 5.982, 19.687], [2.054, 3.421, 19.838], [5.555, 7.008, 23.539], [7.259, 4.826, 19.453], [3.806, 0.599, 23.107], [8.819, 2.298, 17.985], [7.379, 10.064, 19.36], [2.096, 7.114, 17.777], [2.055, 8.438, 22.004], [9.056, 3.191, 22.024], [9.054, 4.565, 23.493], [2.057, 1.751, 23.544], [9.172, 7.402, 18.023], [5.556, 8.438, 22.004], [0.411, 9.923, 19.358], [2.155, 2.125, 18.116], [5.497, 2.058, 18.354], [5.52, 7.462, 18.14], [3.855, 4.81, 19.388], [3.737, 9.988, 19.439], [7.305, 5.857, 23.118], [3.805, 5.858, 23.118], [7.124, 0.876, 17.74], [9.055, 7.006, 23.539], [5.554, 9.812, 23.471], [5.528, 8.699, 19.788], [2.053, 4.565, 23.493], [5.556, 3.19, 22.025], [5.471, 10.24, 13.188], [7.096, 3.359, 18.031], [5.556, 0.679, 19.766], [0.305, 5.857, 23.117], [8.711, 4.308, 16.254], [3.803, 4.598, 21.539], [0.306, 0.601, 23.107], [0.816, 0.485, 17.441], [0.821, 0.492, 14.762], [0.439, 8.401, 17.973], [0.304, 4.599, 21.538], [5.555, 4.566, 23.492], [7.306, 4.599, 21.538], [2.069, 8.719, 19.927], [0.306, 2.076, 21.728], [9.058, 9.81, 23.472], [2.054, 7.007, 23.537], [5.473, 8.088, 16.126], [3.806, 7.321, 21.722], [0.304, 7.32, 21.72], [9.056, 8.436, 22.004], [0.245, 5.902, 17.677], [9.027, 3.463, 19.815], [2.057, 3.19, 22.024], [9.056, 1.75, 23.546], [7.305, 7.32, 21.721], [7.307, 2.075, 21.73], [0.334, 3.232, 17.932], [9.93, 4.399, 11.177], [0.289, 4.719, 19.388], [5.558, 1.75, 23.546], [2.056, 9.812, 23.472], [3.628, 8.615, 17.905], [9.102, 8.739, 19.822], [3.801, 9.846, 21.519], [9.008, 5.983, 19.489], [4.438, 6.393, 15.004], [0.524, 4.556, 15.693], [7.324, 9.343, 15.377], [8.203, 2.793, 14.98], [3.434, 0.285, 14.81], [3.904, 9.863, 16.488], [3.849, 3.344, 17.966], [2.1, 7.059, 12.15], [9.455, 9.581, 16.034], [7.861, 9.389, 11.99], [9.516, 1.759, 12.711], [2.152, 6.419, 15.894], [6.486, 5.406, 15.155], [7.386, 8.611, 17.929], [4.036, 5.966, 12.146]]}, "structure_after_r2SCAN": {"cell_angstrom": [10.5, 10.5, 29.0], "elements": "Si O O O O Si O Si O O O O O O O O Si O O O O Si Si O Si Si Si Si O O O O O O O O O Si O O O Si Si O O O Si O Si Si Si Si O O Si O O O O O O O Si Si O O Si Si O Si O O O O O O O Hf O O O O O O Hf Hf Hf Hf Hf Hf Hf O O Hf Hf Hf Hf Hf Hf Hf Hf Hf Hf O O O O O Hf O O O Hf O O Hf O O O O O O O O O O O O O Hf O O Hf O O O O O Hf O O O O O O La La La Li O Li O La O Li Li O O O O", "tags": "0000011001100101111111111000100010000001101111100111010010010100111111102211121211121211122221211111122122122111212211122212221222112222111221121111111111111111", "positions_angstrom": [[9.438, 1.567, 7.59], [3.667, 6.087, 7.749], [10.252, 8.343, 5.969], [7.912, 2.169, 7.742], [0.241, 3.894, 8.871], [4.077, 9.857, 13.27], [4.309, 6.016, 17.455], [0.986, 3.529, 7.497], [6.335, 0.138, 7.504], [6.988, 1.295, 14.42], [5.754, 2.172, 12.069], [3.45, 8.221, 9.272], [4.907, 9.695, 5.612], [0.76, 1.153, 11.409], [9.073, 8.654, 8.468], [3.437, 2.024, 10.738], [9.948, 4.69, 12.686], [5.061, 4.087, 10.443], [9.025, 6.027, 12.9], [7.281, 5.91, 17.464], [3.768, 8.32, 13.533], [6.644, 1.044, 12.877], [5.246, 5.561, 11.068], [8.242, 7.726, 10.978], [0.008, 5.162, 9.862], [6.342, 1.71, 7.859], [2.511, 9.424, 8.682], [1.383, 8.343, 6.172], [2.43, 2.126, 13.174], [2.467, 2.821, 7.62], [5.47, 8.047, 7.552], [5.261, 2.635, 7.043], [6.666, 5.741, 11.824], [9.355, 0.16, 6.809], [1.267, 4.969, 6.823], [10.402, 2.577, 6.734], [9.43, 6.233, 9.209], [3.481, 10.419, 6.024], [10.253, 1.352, 8.984], [1.858, 10.411, 9.698], [5.327, 6.555, 9.77], [2.72, 5.62, 6.502], [2.442, 1.347, 14.615], [10.267, 9.194, 10.45], [5.811, 1.805, 9.412], [8.883, 6.913, 15.858], [2.406, 1.305, 11.768], [7.583, 8.795, 6.224], [6.082, 9.27, 6.689], [5.024, 2.493, 10.662], [7.962, 5.558, 15.97], [9.347, 7.829, 9.796], [2.229, 6.995, 5.739], [9.686, 1.663, 15.959], [9.071, 9.065, 6.88], [2.196, 9.582, 5.454], [9.616, 3.379, 13.524], [1.453, 8.596, 7.778], [3.56, 4.339, 5.836], [7.969, 0.601, 12.078], [3.37, 10.364, 7.664], [1.217, 6.112, 10.342], [4.518, 7.212, 8.561], [3.714, 2.834, 6.523], [7.227, 7.985, 13.287], [0.906, 5.252, 13.188], [10.623, 0.327, 15.952], [7.754, 6.825, 12.337], [2.395, 2.431, 15.787], [0.322, 0.235, 10.097], [2.993, 10.316, 12.117], [3.457, 1.497, 5.593], [0.578, 9.816, 21.325], [4.083, 2.042, 21.533], [2.356, 5.856, 19.173], [2.325, 0.697, 19.44], [9.432, 0.662, 19.073], [7.582, 0.57, 22.913], [5.791, 3.395, 19.733], [7.577, 9.815, 21.326], [4.158, 0.732, 17.582], [5.834, 5.95, 19.504], [2.325, 3.392, 19.651], [5.829, 6.976, 23.344], [7.517, 4.777, 19.249], [4.081, 0.568, 22.912], [9.107, 2.224, 17.841], [7.637, 10.0, 19.173], [2.375, 7.011, 17.491], [2.33, 8.407, 21.809], [9.33, 3.16, 21.829], [9.328, 4.534, 23.298], [2.331, 1.72, 23.349], [9.477, 7.374, 17.809], [5.83, 8.406, 21.809], [0.698, 9.859, 19.181], [2.428, 2.073, 17.965], [5.768, 1.994, 18.175], [5.766, 7.411, 17.953], [4.128, 4.769, 19.194], [3.996, 9.929, 19.248], [7.579, 5.826, 22.923], [4.079, 5.827, 22.923], [7.382, 0.776, 17.527], [9.329, 6.975, 23.344], [5.828, 9.781, 23.276], [5.792, 8.661, 19.587], [2.328, 4.534, 23.298], [5.831, 3.158, 21.83], [5.605, 10.193, 12.827], [7.383, 3.271, 17.856], [5.836, 0.644, 19.591], [0.579, 5.826, 22.922], [8.961, 4.283, 16.092], [4.078, 4.566, 21.344], [0.581, 0.57, 22.912], [1.052, 0.45, 17.308], [1.128, 0.384, 14.657], [0.756, 8.341, 17.78], [0.579, 4.568, 21.342], [5.829, 4.534, 23.297], [7.58, 4.568, 21.343], [2.336, 8.694, 19.756], [0.58, 2.045, 21.533], [9.333, 9.779, 23.277], [2.328, 6.976, 23.342], [5.685, 8.125, 15.952], [4.08, 7.29, 21.527], [0.579, 7.289, 21.525], [9.33, 8.405, 21.809], [0.533, 5.846, 17.44], [9.302, 3.425, 19.625], [2.332, 3.158, 21.829], [9.331, 1.718, 23.351], [7.579, 7.289, 21.526], [7.582, 2.044, 21.534], [0.602, 3.176, 17.767], [9.864, 4.352, 11.109], [0.564, 4.684, 19.191], [5.833, 1.719, 23.351], [2.331, 9.781, 23.277], [3.861, 8.535, 17.732], [9.386, 8.683, 19.61], [4.075, 9.815, 21.324], [9.272, 5.936, 19.241], [4.77, 6.394, 14.744], [0.742, 4.415, 15.517], [7.545, 9.387, 15.305], [8.358, 2.736, 14.844], [3.732, 0.296, 14.61], [4.214, 9.743, 16.295], [4.123, 3.278, 17.801], [2.08, 6.981, 12.252], [9.722, 9.522, 15.898], [7.401, 9.33, 11.84], [9.474, 1.783, 12.443], [2.438, 6.342, 15.588], [6.768, 5.34, 14.933], [7.642, 8.534, 17.752], [4.077, 5.905, 12.126]]}, "run_times": ["melt and quench of 2 cells with the learned potential PET-MAD, 64 runs (160 atoms): 3,018 to 5,734 s each on 4 vCPUs (AMD EPYC, Intel Xeon).", "r²SCAN relaxation, 128 runs (160 atoms): 147 to 932 s each on 16 vCPUs (AMD EPYC, Intel Xeon).", "HSE06 single point, 4 runs (160 atoms): 391 to 880 s each on 16 vCPUs (AMD EPYC, Intel Xeon)."]}